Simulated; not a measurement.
{"formula": "LaNiSn", "space_group": "Pnma", "property": "dilute substitutional solute", "of": {"solute": "Si"}, "method": {"name": "r²SCAN supercell, relaxed in a fixed cell and corrected for its strain", "program": "dft", "known_error": "In pure non-magnetic metals, plain r²SCAN missed 22 measured heats of solution by 0.13 eV on average and up to 0.5, 32 changes of volume by 0.6 Å³ and up to 3.8, with transition metals' the worst, and 18 bindings with a vacancy by 0.07 eV and up to 0.2, and all three heats at saturation were 0.3 to 0.7 eV too high; no compound was checked."}, "notes": ["One atom of Si took the place of one of Sn or Ni or La in a supercell of 48 atoms that repeats every 10.7 Å, and the atoms were relaxed in the fixed cell. Each of three unlike sites was calculated.", "The values leave out spin–orbit coupling."], "values": {"replaces": "Sn", "heat_of_solution_from_its_element_eV": -0.94, "chemical_potential_of_the_replaced_atom_for_that_heat_from_its_element_eV": -0.92, "heat_of_solution_at_saturation_eV": 0.76, "change_of_volume_Å3_per_solute_atom": -9.1}, "structure": {"cell": {"a": 7.856, "b": 4.747, "c": 7.216}, "sites": [["La", "4c", 0.0355, 0.25, 0.1859], ["Ni", "4c", 0.3293, 0.25, 0.9262], ["Sn", "4c", 0.1782, 0.25, 0.6045]], "relaxed_in": "r²SCAN", "starting_structure": "a calculated one from the Materials Project"}, "ground_state": {"method": "r²SCAN", "program": "dft", "energy_above_hull_meV_per_atom": 3, "magnetic_order": "none"}, "notes_on_the_results": {"notes": ["Its heat of solution on Sn is −0.94 eV, counted from Si (space group Fd-3m), so dissolving it gives off heat. That is for the growth of the host that favours the solute most, with a chemical potential, counted from the element at 0 K, of −0.92 eV for Sn, in equilibrium with solid LaNi₅ from the Materials Project, solid La₄Sn₃ (structure by analogy) and solid La₄Ni₂Sn₅ (structure by analogy). The heat would be 0.34 eV on Ni and 1.07 eV on La, in the growth that favours each. At saturation the heat on Sn is 0.76 eV, with chemical potentials, counted from the elements at 0 K, of −1.70 eV for Si and −0.92 eV for Sn, in equilibrium with solid LaNi₅ from the Materials Project, solid La₄Sn₃ (structure by analogy), solid La₄Ni₂Sn₅ (structure by analogy) and solid LaNi₄Si from the Materials Project. That heat depends on how stable solid La₄Sn₃ and solid La₄Ni₂Sn₅ really are, for which only a predicted structure was used. The higher the heat at saturation, the less dissolves.", "With the Si on Sn, relaxing moves the nearest atoms: 4 Ni by 0.22 to 0.38 Å inwards. The Si ends 0.05 Å off the site, and as nearest neighbours has 4 Ni at 2.36 to 2.43 Å. By the cell's stress and the host's bulk modulus, each atom of Si would shrink the crystal by 9.1 Å³, or 41% of a mean atom's volume. For the fixed cell's strain, 0.01 eV has been taken off its energy there. This state has no moments, and no run started with one on the solute.", "On Ni the Si would change the volume by +7.9 Å³, and has 4 Sn at 2.67 to 2.93 Å and 3 La at 3.07 to 3.16 Å. On La it would change the volume by −6.9 Å³, ends 0.86 Å off the site, and has 3 Ni at 2.30 Å.", "No site between the atoms was calculated. Each cell was relaxed again after the Si had been pushed 0.3 Å off its place, so that no symmetry could hold it. That gained no more than 0.02 eV. A lower form may still have been missed. Zero-point motion and the entropy of vibrations are left out."]}, "run_times": {"this_property": ["Choice of a supercell: 3 s on 16 vCPUs (AMD EPYC).", "r²SCAN single point, 9 runs: from 19 s (12 atoms, 512 k-points) to 3.5 min (48 atoms, 128 k-points) on 16 vCPUs (AMD EPYC), summing to 14 min.", "r²SCAN relaxation in a fixed cell, 9 runs (48 atoms, 16 k-points): from 44 s (5 steps) to 1.7 min (9 steps) on 16 vCPUs (AMD EPYC), summing to 9.7 min.", "Together these used 6.4 vCPU-hours.", "Its runs, timed or not, include those on the perfect crystal, but not any shared ones behind its elements' energies and its competing phases."]}}